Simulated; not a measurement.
{"formula": "Na4Au2BiSb", "space_group": "Amm2", "property": "Mössbauer parameters", "of": {"nucleus": "197Au"}, "method": {"name": "r²SCAN+rVV10", "program": "dft", "known_error": "Those of linear gold(I) were 11 to 38% too small, and those of square-planar gold(III) up to 1.9 mm/s off, most of all where the measured one is near zero."}, "notes": ["Spin–orbit coupling is left out, which can move the gradients at and beside Au, Bi and Sb. In our tests it moved some heavy elements' by next to nothing, and Bi's in Bi₂Se₃ by over half.", "The line was fitted to shifts from −1.47 to +2.45 mm/s, so one outside that range may be further off.", "The remaining notes are on the crystal's structure and ground state.", "The ground state's two gaps alone don't show whether spin–orbit coupling has inverted the bands.", "Without spin–orbit coupling, the gap in r²SCAN+rVV10 of a compound of Pb, Bi or Po can be far wider than the real one, as it is in PbTe and Bi₂Te₃.", "With spin–orbit coupling a gap in r²SCAN+rVV10 is usually too narrow, unless the bands are inverted, so it needn't be nearer the real one than the gap without."], "structure": {"cell": {"a": 5.835, "b": 9.261, "c": 7.58}, "sites": [["Na", "4d", 0, 0.1777, 0], ["Na", "4e", 0.5, 0.1807, 0.3353], ["Au", "4c", 0.2495, 0, 0.6772], ["Bi", "2a", 0, 0, 0.3671], ["Sb", "2b", 0.5, 0, 0.9729]], "relaxed_in": "r²SCAN+rVV10", "starting_structure": "a calculated one from the Open Quantum Materials Database"}, "values": {"sites": {"Au": {"isomer_shift_mm_per_s": null, "quadrupole_splitting_mm_per_s": -4.23, "Vzz_1e21_V_per_m2": -37.6, "asymmetry": 0.61, "Vzz_axis": "along its bonds to Bi and Sb"}}}, "ground_state": {"method": "r²SCAN+rVV10", "program": "dft", "energy_above_hull_meV_per_atom": 2, "magnetic_order": "none"}, "notes_on_the_results": {"notes": ["The parameters are for atoms at rest. Velocities are for the γ ray of 77.3 keV. The splitting has the sign of eQVzz, for the ground level's tabulated quadrupole moment Q of +547 mb (Stone, IAEA, INDC(NDS)-0833, 2021).", "At Au the isomer shift comes out as +2.59 mm/s.", "By Löwdin's projections in the DFT code, Au's d orbitals hold 9.78 electrons, and dxy + dx²−y² − (dxz + dyz)/2 − dz² is +0.12, with z along the axis of Vzz. These counts move charge from anions to cations, so they compare only between sites with like neighbours, and to about 0.03 electron. A positive imbalance makes Vzz more positive, but uneven p orbitals, which aren't counted, often outweigh it.", "The isomer shift is against a source in Pt, from the density at the nucleus by a straight line that is fitted to the measured shifts of 12 sites. It misses those by nearly a fifth of their range, so the shift isn't given as a value."]}, "run_times": {"this_property": ["r²SCAN+rVV10 single point with electric field gradients (8 atoms, 192 k-points): 16 s on 4 vCPUs (Intel Xeon).", "r²SCAN+rVV10 single point (8 atoms, 192 k-points): 32 s on 4 vCPUs (Intel Xeon).", "Together these used 3.2 vCPU-minutes."]}}